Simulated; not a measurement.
{"formula": "CuBr", "space_group": "F-43m", "property": "an insulator's onset of absorption, refractive index and limiting solar efficiency", "method": {"name": "an absorption spectrum, starting from the crystal as relaxed in r²SCAN", "program": "dft", "settings": {"gap": "G0W0", "wavelength": 589, "thickness": 500}, "run_in": "r²SCAN", "by_quantity": ["optical gap: r²SCAN with independent particles and G₀W₀'s gap, where absorption reaches 1 per μm", "band gap: G₀W₀ from r²SCAN", "birefringence: r²SCAN with independent particles and G₀W₀'s gap, at 589 nm; in size", "birefringence: r²SCAN with independent particles and G₀W₀'s gap, at long wavelengths; in size", "electronic permittivity: r²SCAN with independent particles and G₀W₀'s gap", "refractive index: r²SCAN with independent particles and G₀W₀'s gap, at 589 nm", "refractive index: r²SCAN with independent particles and G₀W₀'s gap, at long wavelengths"], "in_general": "Direct transitions are summed as independent particles, usually on r²SCAN's bands, and all are moved by one shift, to the chosen method's least direct gap. Excitons, local fields, phonons and spin–orbit coupling are left out. G₀W₀'s gap includes the DFT code's correction for its incomplete basis. Abbe numbers are typically a quarter too high, and absorption near the edge is often only half the measured. The DFT code gives the shifted dielectric function and the gap's transitions, from few k-points, since it interpolates by k·p theory. Our own scripts work out the absorption, indices, Kane energy and a film's limiting efficiency under NREL's ASTM G173 spectrum.", "caveats": ["A shift to G₀W₀'s gap, with no excitons to draw the absorption back down, tends to make the index and its dispersion too low, most where the gap is wide."]}, "notes": ["A shift to G₀W₀'s gap, with no excitons to draw the absorption back down, tends to make the index and its dispersion too low, most where the gap is wide. Our tests of the index and the Abbe number were with HSE06's gap."], "caution": "Some of these results are doubtful; see the notes after them.", "structure": {"cell": {"a": 5.656}, "sites": [["Cu", "4a", 0, 0, 0], ["Br", "4c", 0.25, 0.25, 0.25]], "relaxed_in": "r²SCAN", "starting_structure": "a measured one from the Crystallography Open Database"}, "values": {"photon_energy_at_which_absorption_reaches_1_per_μm_in_eV": 2.46, "height_of_the_onset_of_absorption_above_the_band_gap_in_eV": 0.0, "Kane_energy_of_the_transition_across_the_least_direct_gap_in_eV": 2.33, "spread_of_the_onset_of_absorption_between_polarisations_in_eV": 0, "absorption_coefficient_at_589_nm_in_per_μm": 0, "limiting_solar_efficiency_of_a_film_500_nm_thick_in_%": 13.1, "refractive_index_at_589_nm": 2.19, "refractive_index_at_589_nm_if_that_lies_below_the_direct_gap": 2.19, "long-wave_refractive_index_by_independent_particles": 2.08, "electronic_permittivity_by_independent_particles": 4.35, "birefringence_at_589_nm": 0, "birefringence_at_589_nm_if_that_lies_below_the_direct_gap": 0, "long-wave_birefringence_by_independent_particles": 0, "Abbe_number": null, "band_gap_by_G₀W₀_to_which_the_spectrum_is_moved_in_eV": 2.45}, "notes_on_the_results": {"notes": ["Optical spectrum by independent particles, in the DFT code with r²SCAN, without excitons, local fields, phonons or spin–orbit coupling. Every transition is moved up by 1.55 eV, which makes the least direct gap the same as in G₀W₀ from r²SCAN, 2.45 eV. That is also its band gap.", "The transition across r²SCAN's least direct gap, at Γ, is allowed: its Kane energy 2|p|²/m is 2.33 eV, as a mean over polarisations. That is summed over the 3 transitions within about 0.03 eV of the lowest.", "Averaged over polarisations, absorption reaches 1 per μm (10⁴ cm⁻¹) at 2.46 eV, which is at the band gap of 2.45 eV, and 10 per μm at 4.46 eV. At 589 nm (2.10 eV) there is none.", "Up to 9 eV, the mean ε₂ has peaks of 2.0 at 5.2 eV and 4.1 at 6.6 eV.", "With the ions held, the mean permittivity is 4.35 in the static limit, for a long-wave index of 2.08. At 589 nm the refractive index is 2.19. The index rises by 0.1632 from 656 to 486 nm, for an Abbe number of 7.3, which doesn't count, since the crystal absorbs at or near those wavelengths.", "Sunlight (AM1.5G) offers 6.8 mA/cm² above the band gap of 2.45 eV, of which a film 500 nm thick on a mirror, with no reflection at its front, absorbs 6.6. With only the radiative loss of a perfect absorber with that gap, the film's efficiency would be 13.1%.", "The shift exceeds the gap that it corrects, so the strength of the absorption near the edge is uncertain.", "The compact d levels of Cu converge very slowly with the basis in GW, so where they form a band edge, the gap rests on the DFT code's correction for that basis, and may be off by a few tenths of an eV."], "on_the_method": {"caveats": ["The compact d levels of Cu converge very slowly with the basis in GW, so where they form a band edge, the gap rests on the DFT code's correction for that basis, and may be off by a few tenths of an eV."]}}, "run_times": {"this_calculation": ["G₀W₀@r²SCAN quasiparticle energies with their ground state, 3 runs (2 atoms, 116 bands, 100 eV screening cutoff): from 65 s (7×7×7 k-mesh) to 11 min (9×9×9 k-mesh) on 4 vCPUs (Intel Xeon), summing to 14 min.", "G₀W₀@r²SCAN quasiparticle energies without the basis correction, with their ground state (2 atoms, 9×9×9 k-mesh, 116 bands, 100 eV screening cutoff): 2.1 min on 4 vCPUs (Intel Xeon).", "G₀W₀@r²SCAN quasiparticle energies with the basis correction, with their ground state (2 atoms, 9×9×9 k-mesh, 82 bands, 100 eV screening cutoff): 1.9 min on 4 vCPUs (Intel Xeon).", "r²SCAN single point with band energies (2 atoms, 8×8×8 k-mesh, bands at 53 k-points): 2 s on 4 vCPUs (Intel Xeon).", "r²SCAN single point with independent-particle optics (2 atoms, 9×9×9 k-mesh, 10 empty bands, k·p interpolation between the k-points): 14 s on 4 vCPUs (Intel Xeon).", "r²SCAN single point with independent-particle optics (2 atoms, 9×9×9 k-mesh, 1 k-point for the optics, 4 empty bands): 6 s on 4 vCPUs (Intel Xeon).", "Together these used 72 vCPU-minutes."]}}